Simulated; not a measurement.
{"series": "Knocking atoms off bare Al(111), then modified (added Cl: 1 in the cell, or 1.2 per nm²), along the normal", "what_changes": "the kicked atoms", "about": "These values are gathered from the members' own records, and the series may have further members that aren't given here. A pair of members is compared in the methods that have both. The methods disagree on it if two put it in opposite orders, each by more than any stated margin, and it's otherwise too close to tell if one is within that margin. Signs are counted likewise. A percentage is null where the mean size is within the margin. Agreement between methods doesn't show that they're right.", "quantities": [{"quantity": "the least kick that takes it off, in eV", "methods_and_checks": ["Molecular dynamics in r²SCAN in VASP, on few k-points, with each threshold found to within 3%. Where surfaces are compared, each has one site, chosen for its few bonds to the host, and beside a foreign atom if any is. It needn't be the easiest site. A group's atoms all get the same velocity, and the threshold for a recoil of just one of them could be quite different. A sample was searched again in other functionals. Three thresholds in r²SCAN were checked against electron-beam damage. A threshold's largest part is the energy to free an atom, which was checked by 24 elements' cohesive energies, without zero-point or spin–orbit terms. In r²SCAN those are a mean of 0.36 eV (6%) off, and the differences between elements 0.51 eV (25%), of which 94% have the right sign. The three thresholds meet the marks that were set beforehand, but those differences miss theirs, of 20%, so a comparison between elemental solids is rough."], "members": [{"member": "AlCl from atom 50, with 6 bonds to Al", "r²SCAN": 2.79}, {"member": "Cl from atom 60, with 1 bond to Al", "note": "Its own record lists doubts.", "r²SCAN": 4.58}]}, {"quantity": "the frozen removal energy, in eV", "methods_and_checks": ["In VASP, on few k-points. The energy to take the kicked atoms far away with every atom frozen, theirs and the slab's, as single points on the r²SCAN structure. The slab and the free atoms are each neutral, and each the lowest that a few starting spins led to. The other methods start from r²SCAN's electronic states, and only rVV10 has long-range dispersion. Nothing relaxes, so it's more than a desorption energy. It can't be measured."], "members": [{"member": "AlCl from atom 50, with 6 bonds to Al", "r²SCAN": 2.43, "r²SCAN+rVV10": 2.66, "PBEsol": 2.56, "RPBE": 1.83}, {"member": "Cl from atom 60, with 1 bond to Al", "note": "Its own record lists doubts.", "r²SCAN": 3.54, "r²SCAN+rVV10": 3.63, "PBEsol": 3.74, "RPBE": 3.29}], "agreement": {"margin": 0.1, "all methods": {"on_each_member's_sign": {"agree": 2, "disagree": 0}, "on_each_pair's_order": {"agree": 1, "disagree": 0}}, "r²SCAN+rVV10 against r²SCAN": {"on_each_member's_sign": {"agree": 2, "disagree": 0}, "on_each_pair's_order": {"agree": 1, "disagree": 0}, "mean_difference": 0.16, "mean_absolute_difference_as_percent_of_the_mean_size": 5.4, "mean_absolute_difference_in_changes_between_members_as_percent_of_their_mean_size": 12.6}, "PBEsol against r²SCAN": {"on_each_member's_sign": {"agree": 2, "disagree": 0}, "on_each_pair's_order": {"agree": 1, "disagree": 0}, "mean_difference": 0.165, "mean_absolute_difference_as_percent_of_the_mean_size": 5.5, "mean_absolute_difference_in_changes_between_members_as_percent_of_their_mean_size": 6.3}, "RPBE against r²SCAN": {"on_each_member's_sign": {"agree": 2, "disagree": 0}, "on_each_pair's_order": {"agree": 1, "disagree": 0}, "mean_difference": -0.425, "mean_absolute_difference_as_percent_of_the_mean_size": 14.2, "mean_absolute_difference_in_changes_between_members_as_percent_of_their_mean_size": 31.5}}}]}